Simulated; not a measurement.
{"formula": "GaUF6", "space_group": "Fm-3m", "property": "refractive index and optical absorption", "method": {"name": "r²SCAN+U by independent particles, moved to HSE06's gap, without excitons, local fields, phonons or spin–orbit coupling", "program": "dft", "known_error": "We have no test on magnets, and in our tests on 54 other crystals with direct gaps over 1.2 eV, it missed the refractive index measured below the gap by 3% on average."}, "notes": ["Spin–orbit coupling, which is left out, splits a partly filled f shell, and may change the gap and this spectrum markedly.", "The onsets share the error of HSE06's gap. We have no test on such magnets, and in our tests on four magnetic dioxides of actinides HSE06 missed the measured gap by 0.3 eV on average.", "The remaining notes are on the crystal's structure and ground state.", "The ground state's moments on uranium are the spins alone, without the orbital moments that spin–orbit coupling brings. The real moments on uranium, and their order, may be quite different, or they may vanish.", "In our tests on UO₂, CeO₂ and CeF₃, the gap in r²SCAN+U was about 1 to 3 eV too narrow (against the measured gaps in Chen and Kaltsoyannis, J. Phys. Chem. C 126, 11426, 2022; Lukens et al., Chemical Science, 2023; and Itoh et al., Journal of Luminescence, 2009).", "With spin–orbit coupling a gap in r²SCAN+U is usually too narrow, so it needn't be nearer the real one than the gap without.", "r²SCAN+U can choose the wrong magnetic order, or give one to a crystal that really has none."], "caution": "Some of these results are doubtful; see the notes after them.", "values": {"refractive_index_at_long_wavelengths": 1.55, "electronic_permittivity": 2.41, "refractive_index_at_589_nm": 1.61, "abbe_number": 12, "onset_of_direct_absorption_at_1_per_μm_eV": 3.61, "onset_above_band_gap_eV": 0.09, "onset_of_direct_absorption_at_10_per_μm_eV": 3.68, "direct_absorption_at_589_nm_per_μm": 0, "efficiency_of_an_ideal_solar_cell_0.5_μm_thick_by_direct_absorption_percent": 0.9}, "structure": {"cell": {"a": 9.291}, "sites": [["Ga", "4a", 0, 0, 0], ["U", "4b", 0.5, 0.5, 0.5], ["F", "24e", 0.2756, 0, 0]], "relaxed_in": "r²SCAN+U (U = 1 eV on uranium)", "starting_structure": "a calculated one from the Alexandria database"}, "ground_state": {"method": "r²SCAN+U", "program": "dft", "energy_above_hull_meV_per_atom": 281, "magnetic_order": "antiferromagnetic"}, "notes_on_the_results": {"notes": ["Every transition is moved up by 0.69 eV, which makes the least direct gap 3.52 eV, as in HSE06. That is also its band gap.", "The transition across r²SCAN+U's least direct gap is forbidden or nearly so: its Kane energy 2|p|²/m is under 0.01 eV. The first transition at that point whose mean Kane energy is 1 eV or more lies 2.98 eV higher.", "The polarisations' onsets lie close together: their spread, from where one reaches 1 per μm to where all do, is 0.02 eV.", "Up to 11 eV, the mean ε₂, smoothed by 0.1 eV, has 7 peaks, of which the lowest in energy and the most prominent are 4.2 at 3.8 eV, 2.0 at 4.5 eV, 4.1 at 6.7 eV and 4.4 at 7.4 eV.", "In a magnet one shift for all transitions is crude, and those within an ion's own shell, which colour many such crystals, are missing. Its magnetic order, with its orbitals, has less symmetry than the given structure, and so adds to any difference between polarisations. Domains, or warmth, would average that part out. With uranium, spin–orbit coupling could lower the edge by anything from almost nothing to about 1.2 eV, and no value from this spectrum is corrected for that. If p, d or f levels of uranium form a band edge, spin–orbit coupling mixes them, which can brighten a weak or forbidden transition, though not one that parity forbids. r²SCAN+U misplaces the f levels of uranium, so the transitions from or to them are unreliable.", "The order of its spins splits polarisations that the given structure makes alike, so the spread of the onsets is unsure, and the birefringence may owe something to that order."]}, "run_times": {"this_property": ["HSE06 single point with band energies, 2 runs (16 atoms, 25 k-points, bands at 3 k-points, spin-polarised): 2.4 to 4.3 min each on 16 vCPUs (Intel Xeon).", "PBEsol+U single point, 2 runs (16 atoms, 16 k-points, spin-polarised): 10 to 11 s each on 4 vCPUs (Intel Xeon).", "PBEsol+U search for the lowest filling of the orbitals (16 atoms, 16 k-points, spin-polarised, light settings): 36 s on 4 vCPUs (Intel Xeon).", "r²SCAN+U single point with independent-particle optics, 2 runs (16 atoms, 108 k-points, spin-polarised): 23 s (1 k-point for the optics, 57 empty bands) and 5.1 min (97 empty bands, k·p interpolation between the k-points) on 16 vCPUs (Intel Xeon).", "Together these used 3.3 vCPU-hours."]}}